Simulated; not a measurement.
{"formula": "Ag3Bi3SnS8", "space_group": "R-3m", "property": "refractive index and optical absorption", "method": {"name": "r²SCAN with spin–orbit coupling, by independent particles, with the shift that would give HSE06's gap without the coupling, and without excitons, local fields or phonons", "program": "dft", "known_error": "In our tests it missed 15 measured gaps of compounds of Tl, Pb or Bi by 0.4 eV on average, mostly too low, and eight refractive indices were 4% too high."}, "notes": ["Each transition is smeared by 0.1 eV, which limits how well an onset is placed.", "The remaining notes are on the crystal's structure and ground state.", "r²SCAN puts Cu's and Ag's filled d levels too high, so such a compound's gap is typically 0.6 to 1.1 eV too narrow, and can close.", "With spin–orbit coupling a gap in r²SCAN is usually too narrow, so it needn't be nearer the real one than the gap without."], "structure": {"cell": {"a": 7.962, "c": 19.09}, "sites": [["Ag", "9d", 0.5, 0, 0.5], ["Bi", "9e", 0.5, 0, 0], ["Sn", "3a", 0, 0, 0], ["S", "6c", 0, 0, 0.2481], ["S", "18h", 0.1522, 0.8478, 0.0801]], "relaxed_in": "r²SCAN", "starting_structure": "a calculated one from the Alexandria database"}, "values": {"refractive_index_at_long_wavelengths": 3.64, "electronic_permittivity": 13.3, "refractive_index_at_589_nm": 4.51, "refractive_index_at_589_nm_by_polarisation": {"across c": 4.57, "along c": 4.41}, "birefringence_at_long_wavelengths": 0.357, "birefringence_at_589_nm": 0.154, "abbe_number": null, "onset_of_direct_absorption_at_1_per_μm_eV": 1.56, "onset_above_band_gap_eV": 0.58, "onset_of_direct_absorption_at_10_per_μm_eV": 1.74, "direct_absorption_at_589_nm_per_μm": 28, "efficiency_of_an_ideal_solar_cell_0.5_μm_thick_by_direct_absorption_percent": 17.2}, "ground_state": {"method": "r²SCAN", "program": "dft", "energy_above_hull_meV_per_atom": 8, "magnetic_order": "none"}, "notes_on_the_results": {"notes": ["Every transition is moved up by 0.48 eV, which without the coupling would make the least direct gap 1.70 eV, as in HSE06. The coupling narrows r²SCAN's least direct gap by 0.21 eV, to 1.00 eV, which the shift makes 1.49 eV. It narrows r²SCAN's band gap by 0.24 eV, and the same change turns the 1.22 eV in HSE06 into 0.98 eV.", "The polarisations' onsets lie close together: their spread, from where one reaches 1 per μm to where all do, is 0.05 eV.", "Up to 8 eV, the mean ε₂, smoothed, has peaks of 20 at 2.6 eV and 16 at 4.2 eV.", "Light of 589 nm lies above the direct gap, so the index there is the real part of a complex one, which we haven't tested and which can change fast with the wavelength. The mean index doesn't rise from 656 nm to 486, where it is 4.82 and 4.41, so it has no Abbe number.", "Sunlight (AM1.5G) offers 49.3 mA/cm² above the band gap of 0.98 eV, of which a film 500 nm thick on a mirror, with no reflection at its front, absorbs 27.6 by direct transitions. With only the radiative loss of a perfect absorber with that gap, a film's efficiency would be 17.2%. With so indirect a gap a real film also absorbs with a phonon's help, as silicon does, and could be far more efficient.", "Without the coupling, by the same functional and shift, absorption would reach 1 per μm at 1.82 eV, which is 0.60 eV above its band gap of 1.22 eV; the spread between polarisations would be 0.13 eV; at 589 nm the absorption would be 11 per μm and the index 4.24; a film's efficiency would be 16.4%.", "HSE06's own gap with the coupling is 0.80 eV, where this spectrum takes 0.98."]}, "run_times": {"this_property": ["r²SCAN single point (15 atoms, 3×3×3 k-mesh): 8 s on 4 vCPUs (AMD EPYC).", "HSE06 single point with band energies (15 atoms, 50 k-points, bands at 2 k-points): 34 s on 16 vCPUs (AMD EPYC).", "r²SCAN+SOC single point with band energies (15 atoms, 50 k-points, with a search for the band edges over many further k-points): 13 s on 16 vCPUs (AMD EPYC).", "r²SCAN+SOC ground state and band symmetries (15 atoms, 4×4×4 k-mesh): 49 s on 16 vCPUs (AMD EPYC).", "r²SCAN+SOC single point with independent-particle optics (15 atoms, 80 k-points, 2,160-point k-mesh for the optics, 130 empty bands): 35 min on 16 vCPUs (AMD EPYC).", "r²SCAN single point with independent-particle optics (15 atoms, 80 k-points, 2,160-point k-mesh for the optics, 65 empty bands): 2.2 min on 16 vCPUs (AMD EPYC).", "r²SCAN single point with independent-particle optics (15 atoms, 98 k-points, 65 empty bands): 6.3 min on 4 vCPUs (AMD EPYC).", "Together these used 11 vCPU-hours."]}}